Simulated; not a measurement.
{"formula": "Zn2Ga2O5", "space_group": "R3m", "property": "band gap", "method": {"name": "HSE06, without phonons or spin–orbit coupling, but for the values that name the coupling", "program": "dft", "known_error": "In our tests on 31 oxides and halides of Zn, Cd, Ga, In, Ge, Sn or Sb, HSE06's gap was nearly always narrower than the measured one, by 0.55 eV on average."}, "values": {"band_gap_eV": 3.01, "gap_type": "direct", "valence_top_at": "Γ", "conduction_bottom_at": "Γ", "least_direct_gap_eV": 3.01, "band_gap_with_spin_orbit_eV": 2.99}, "structure": {"cell": {"a": 3.176, "c": 33.636}, "sites": [["Zn", "3a", 0, 0, 0], ["Zn", "3a", 0, 0, 0.1598], ["Ga", "3a", 0, 0, 0.4133], ["Ga", "3a", 0, 0, 0.5798], ["O", "3a", 0, 0, 0.08], ["O", "3a", 0, 0, 0.2183], ["O", "3a", 0, 0, 0.3538], ["O", "3a", 0, 0, 0.4728], ["O", "3a", 0, 0, 0.9415]], "relaxed_in": "r²SCAN", "starting_structure": "a calculated one from the Alexandria database"}, "ground_state": {"method": "r²SCAN", "program": "dft", "energy_above_hull_meV_per_atom": 89, "band_gap_eV": 1.73, "magnetic_order": "none"}, "notes_on_the_results": {"notes": ["The gap with spin–orbit coupling is HSE06's, less the 0.02 eV that the coupling takes from the gap in r²SCAN on this structure."]}, "run_times": {"this_property": ["HSE06 single point (9 atoms, 98 k-points): 16 s on 16 vCPUs (AMD EPYC).", "r²SCAN+SOC single point with band energies (9 atoms, 98 k-points, with a search for the band edges over many further k-points): 28 s on 16 vCPUs (AMD EPYC).", "Together these used 12 vCPU-minutes.", "Of these, the runs added for a study of the band edges with spin–orbit coupling (methods run: r²SCAN+SOC) used 7.5 vCPU-minutes.", "A calculation may also rest on runs that weren't added for it."]}}